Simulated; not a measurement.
{"material": "amorphous Ge₄₇In₁₃Te₄₀", "nominal_atomic_percent": {"Ge": 47.0, "In": 13.0, "Te": 40.0}, "how_its_cells_were_made": "A learned potential (a NEP) cooled 6 melts of about 100 atoms (starting temperature 1200 K) at 0.7 K/ps, under 0.3 GPa, and another, PET-MAD, annealed them. VASP, in r²SCAN+rVV10 without spin, then relaxed each glass's atoms and volume at 0 K. The melts were cooled under a load, which was chosen to bring six trial glasses near their measured densities. So fast a quench leaves more disorder than a real glass has, and the composition may really crystallise or unmix.", "cell": "Number 6 of 6. One cell's values scatter about the glass's.", "atoms_in_the_cell": {"Ge": 48, "In": 14, "Te": 41}, "structure": {"method": "A learned potential's quench, last relaxed in r²SCAN+rVV10 by our DFT code.", "cubic_cell_side_angstrom": 14.516, "positions_angstrom": {"Ge": [[8.1, 1.55, 0.19], [3.87, 1.44, 14.39], [5.04, 3.4, 0.87], [7.38, 6.41, 13.64], [4.93, 0.9, 12.17], [5.99, 4.43, 13.32], [6.97, 2.21, 12.64], [3.95, 4.62, 12.0], [8.6, 1.61, 10.91], [12.16, 4.61, 10.07], [2.56, 13.86, 8.99], [3.29, 3.15, 8.66], [9.27, 13.93, 0.52], [2.17, 4.87, 13.67], [1.77, 6.76, 9.2], [1.0, 1.7, 5.73], [9.11, 10.62, 6.7], [3.11, 6.52, 0.76], [6.76, 12.45, 9.74], [10.96, 7.57, 3.97], [4.54, 13.46, 10.56], [11.56, 11.79, 13.32], [11.86, 13.77, 0.41], [10.59, 4.1, 12.03], [1.14, 2.02, 11.75], [8.3, 13.6, 11.34], [0.47, 11.62, 2.31], [9.49, 8.83, 8.43], [1.67, 2.49, 14.12], [0.33, 5.72, 12.29], [1.2, 4.39, 8.79], [8.6, 7.21, 4.73], [14.39, 3.71, 6.81], [9.01, 6.0, 1.0], [0.49, 7.92, 11.04], [9.26, 1.51, 6.82], [2.13, 1.49, 3.34], [7.54, 3.22, 4.02], [3.48, 2.5, 10.97], [14.41, 3.87, 10.75], [1.85, 9.91, 1.12], [2.78, 1.2, 7.35], [6.17, 8.68, 13.42], [3.69, 9.29, 2.85], [1.8, 11.95, 7.57], [6.6, 1.98, 2.04], [12.01, 3.86, 7.73], [3.83, 6.63, 10.66]], "In": [[11.35, 7.84, 1.2], [5.22, 3.22, 5.33], [10.09, 2.86, 3.46], [4.19, 11.81, 0.45], [11.17, 0.83, 10.81], [1.53, 11.97, 4.74], [5.73, 9.82, 5.95], [11.13, 7.82, 12.15], [5.62, 8.24, 9.61], [13.04, 10.14, 6.76], [1.02, 12.18, 12.6], [2.3, 8.04, 6.9], [14.45, 5.15, 2.69], [11.14, 13.17, 3.79]], "Te": [[11.47, 7.78, 6.64], [9.83, 9.77, 13.81], [0.5, 9.23, 5.0], [11.77, 1.22, 8.08], [6.02, 9.35, 1.51], [11.14, 12.28, 6.56], [4.29, 11.61, 4.08], [12.44, 5.61, 13.64], [9.91, 3.48, 0.63], [0.53, 7.49, 1.12], [11.88, 5.09, 3.91], [13.58, 10.17, 12.87], [7.39, 7.53, 7.36], [7.38, 12.65, 13.66], [7.29, 1.49, 8.71], [3.44, 3.93, 3.03], [0.45, 14.25, 10.61], [8.83, 6.19, 11.38], [3.95, 10.1, 8.19], [8.47, 13.43, 2.99], [3.62, 11.37, 11.81], [4.7, 0.07, 1.94], [12.42, 11.04, 2.48], [5.01, 4.79, 7.62], [8.19, 9.86, 4.24], [4.75, 0.51, 5.83], [9.59, 4.26, 6.86], [12.17, 1.21, 4.2], [14.45, 10.85, 9.05], [7.2, 12.42, 7.11], [3.5, 8.08, 13.01], [0.01, 2.41, 1.67], [7.47, 10.06, 10.65], [7.14, 5.7, 2.92], [12.67, 7.3, 9.83], [0.86, 13.53, 0.55], [14.37, 13.85, 6.11], [12.41, 1.28, 13.2], [10.71, 12.43, 10.81], [4.26, 7.5, 4.78], [1.1, 5.39, 5.28]]}}, "density": {"method": "The volume that VASP's r²SCAN+rVV10 gave after the learned potential's quench.", "known_error": "It was about 4% under the measured density in 32 chalcogenide glasses and films.", "g_per_cm3": 5.61}, "thermal_conductivity": {"method": "Calculated by the harmonic theory of Allen and Feldman, in r²SCAN+rVV10 without spin, by our plane-wave PAW DFT code. That relaxed the cell's atoms again at its volume, to 0.003 eV/Å, and found its force constants by perturbation theory, at 300 eV and Γ. They were interpolated to 4×4×4 wavevectors. The long-ranged forces of the Born charges are left out in this cell, where the filled and empty levels at that k-point, which may be a defect's, lie within 0.5 eV, and the levels there are smeared by 0.05 eV. A mode's diffusivity sums its couplings to the others by the heat flux, and we gave that sum's delta function a Gaussian's standard deviation of 0.36 meV, which is four spacings of the lower half of the modes. The modes have Bose–Einstein statistics, and the structure is frozen at every temperature. Anharmonicity, the long free paths of sound waves, any electrons' heat and a film's interfaces are left out.", "known_error": "It usually reads low, and it failed its check on changes. For about 35 chalcogenide glasses and films at room temperature, it gave a median of about 0.75 of the measured value, and 0.6 to 1.15 for eight in ten. Most bulk selenides read about 0.7, as did Ge₂Sb₂Te₅, the best-measured film, while one laboratory's films and two Te-rich glasses mostly read high. It followed the changes among bulk Ge–Ga–Se glasses, but among like tellurides it did worse than assuming none. Other temperatures are unchecked, and many such glasses soften or crystallise below 600 K.", "at_300_k_w_per_m_k": 0.157, "along_x_y_and_z_at_300_k_w_per_m_k": [0.156, 0.156, 0.159], "by_temperature_w_per_m_k": {"100 K": 0.144, "150 K": 0.152, "200 K": 0.155, "250 K": 0.156, "300 K": 0.157, "400 K": 0.158, "500 K": 0.158, "600 K": 0.158}}, "run_times": ["r²SCAN+rVV10 relaxation, perturbation theory and Allen–Feldman sums in our DFT code (103 atoms): 977 s on 16 vCPUs (AMD EPYC)."]}